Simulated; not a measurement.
{"formula": "Co", "space_group": "P6_3/mmc", "property": "relaxed structure and ground state", "method": {"name": "LAK", "program": "VASP 6.6.1", "in_general": "The crystal is relaxed with density functional theory in VASP, a plane-wave PAW code, using LAK, a meta-GGA functional, with spin. DFT starts from a learned potential's guess (PET-MAD or PET-OMat) where that lies near the starting structure, and from the starting structure too where the guess goes far. A few collinear magnetic orders are tried wherever a moment survives, and the relaxation keeps the starting symmetry unless such an order lowers it. All this is at 0 K, for perfectly ordered crystals, without zero-point energy, spin–orbit coupling, a Hubbard U or long-range dispersion forces. VASP gives the energies, forces and stresses, and our own optimiser moves the atoms and the cell, with the stress corrected for the finite cutoff."}, "values": {"volume_Å3_per_atom": 11.4, "density_g_per_cm3": 8.58, "formation_energy_eV_per_atom": 0.066, "band_gap_eV": 0.0, "magnetic_order": "ferromagnetic", "net_spin_moment_μB_per_formula_unit": 1.84, "largest_atomic_spin_moment_μB": 2.07}, "structure": {"cell": {"a": 2.528, "c": 4.122}, "sites": [["Co", "2c", "1/3", "2/3", 0.25]], "relaxed_in": "LAK", "starting_structure": "a measured one from the Crystallography Open Database", "before_relaxation": {"space_group": "P6_3/mmc", "cell": {"a": 2.507, "c": 4.07}, "sites": [["Co", "2c", "1/3", "2/3", 0.25]]}}, "measured": ["Measured at an unlisted temperature: a = 2.507 Å and c = 4.070 Å (Taylor and Floyd, Acta Crystallographica, 1950; COD 9010967). The relaxed volume is 3.0% larger."], "notes_on_the_results": {"notes": ["Relaxed Co: space group P6_3/mmc, 2 atoms in the primitive cell, 11.40 Å³ per atom, 8.58 g/cm³", "Neighbours: Co has 12 Co at 2.53 Å [anticuboctahedron].", "Formation energy: 0.066 eV per atom, from ferromagnetic fcc Co (space group Fm-3m; LAK puts this form 66 meV per atom lower than hcp Co).", "Magnetism: ferromagnetic, with a net moment of 1.84 μB per formula unit (μ₀M = 1.885 T). The moments within atomic spheres, whose radii are about 0.4 of each atom's shortest bond and so grow with it, are Co 2.07 μB.", "This is the lowest state found from nine collinear starts. On the structure relaxed from parallel spins, rougher runs with fewer k-points give the states these energies in meV per Co, by the share of Co–Co pairs that are opposed: parallel, 0; 1/4 at 2.53 Å, half at 3.57 Å and 1/3 at 4.37 Å, +207; half at 2.53 Å, all at 3.57 Å and 2/3 at 4.37 Å, +291; half at 2.53 Å, 2/3 at 3.57 Å and 5/9 at 4.37 Å, +299. With each relaxed and with the full k-points, the best other state lies 154 meV per Co higher. The list leaves out further states, from +368 up.", "Band gap (LAK): none, so it is a metal. The density of states at the Fermi level, averaged over about 0.1 eV, is 0.74 per eV per atom. Its spin polarisation is 69%, in favour of the minority spin."]}, "run_times": {"this_calculation": ["VASP, LAK single point, 10 runs (light settings): from 29 s (2 atoms, 320 k-points, spin-polarised) to 6.3 min (4 atoms, 1,152 k-points, spin-polarised) on 4 vCPUs (AMD EPYC), summing to 25 min.", "VASP, LAK single point, 3 runs (spin-polarised, light settings): from 7.1 min (4 atoms, 1,500 k-points) to 13 min (8 atoms, 576 k-points) on 16 vCPUs, summing to 30 min.", "The learned potential PET-OMat, finite-difference Hessian to precondition DFT's relaxation, 7 runs: from 7 s (4 atoms) to 11 s (2 atoms) on 4 vCPUs (AMD EPYC), summing to 63 s.", "VASP, LAK relaxation, 8 runs (spin-polarised): from 2.4 min (2 atoms, 2,304 k-points, 3 steps) to 49 min (8 atoms, 200 k-points, 7 steps) on 16 vCPUs, summing to 96 min.", "VASP, LAK single point with band energies (2 atoms, 6,174 k-points, bands at 356 k-points, spin-polarised): 4.7 min on 16 vCPUs (AMD EPYC).", "Together these used 37 vCPU-hours."]}}